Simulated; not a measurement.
{"formula": "NaLaCu2P2", "space_group": "P-3m1", "property": "relaxed structure and formation energy", "method": {"name": "r²SCAN", "program": "dft", "known_error": "On compounds other than oxides and halides in our tests, it missed measured formation enthalpies by 0.06 eV per atom and volumes by 1.6% on average. Its competing phases and elements may have used any of our builds. Put on one zero, their energies agreed within 0.13 meV per atom in nine of ten, but about one magnetic run in fifty ended in another state."}, "notes": ["A learned potential took the relaxation's first steps, and DFT finished it. No distortion of lower symmetry was looked for, except any that an order of spins or orbitals brings, so the crystal may be unstable against one.", "The hull is built from a list of measured and predicted phases of these elements, in the same method. Most of those were relaxed by a learned potential and then loosely by DFT, which in a few left the potential's cell as it was.", "In our tests the cohesive energies of 22 transition metals missed by 0.4 eV per atom on average, and a compound carries its elements' errors in proportion.", "The states at the Fermi level are averaged over about 0.1 eV.", "Our list of phases has no other structure of this formula, so none was compared."], "structure": {"cell": {"a": 4.057, "c": 8.028}, "sites": [["Na", "1a", 0, 0, 0], ["La", "1b", 0, 0, 0.5], ["Cu", "2d", "1/3", "2/3", 0.2388], ["P", "2d", "1/3", "2/3", 0.7426]], "relaxed_in": "r²SCAN", "before_relaxation": {"source": "a calculated one, made by putting other elements into a structure from the Materials Project or the Crystallography Open Database and relaxing it with the learned potential PET-OMat", "space_group": "P-3m1", "cell": {"a": 4.081, "c": 8.029}, "sites": [["Na", "1a", 0, 0, 0], ["La", "1b", 0, 0, 0.5], ["Cu", "2d", "1/3", "2/3", 0.2416], ["P", "2d", "1/3", "2/3", 0.7392]]}}, "values": {"formation_energy_eV_per_atom": -0.833, "energy_above_hull_meV_per_atom": 0, "cohesive_energy_eV_per_atom": 4.09, "band_gap_eV": 0.0, "states_at_fermi_level_per_eV_per_atom": 0.11, "unenhanced_sommerfeld_coefficient_mJ_per_K2_per_mol_of_atoms": 0.26, "density_g_per_cm3": 5.09, "volume_Å3_per_atom": 19.07, "magnetic_order": "none", "dimensions_of_bonding": 3, "is_polar": false, "nearest_neighbours_Å": {"Cu–P": 2.35, "Na–Cu": 3.03, "La–P": 3.05}, "neighbours": {"Na": "6 Cu at 3.03 Å and 6 P at 3.12 Å [NaP₆ octahedron, angles 81 to 99°]", "La": "6 P at 3.05 Å and 6 Cu at 3.14 Å [LaP₆ octahedron, angles 84 to 96°]", "Cu": "3 P at 2.35 Å, 3 Na at 3.03 Å and 3 La at 3.14 Å [CuP₃ trigonal plane]", "P": "3 Cu at 2.35 Å, 3 La at 3.05 Å and 3 Na at 3.12 Å"}, "lowest_mixture_of_other_formulas": [{"formula": "Na3Cu3P2", "space_group": "R-3m", "share_of_atoms": 0.41, "formation_energy_eV_per_atom": -0.407, "structure_is_by_analogy": true}, {"formula": "LaCu4P2", "space_group": "Pnnm", "share_of_atoms": 0.269, "formation_energy_eV_per_atom": -0.604, "structure_is_from": "the Materials Project"}, {"formula": "LaP", "space_group": "Fm-3m", "share_of_atoms": 0.256, "formation_energy_eV_per_atom": -1.823, "structure_is_from": "the Materials Project"}, {"formula": "NaCu2P2", "space_group": "I4/mmm", "share_of_atoms": 0.064, "formation_energy_eV_per_atom": -0.371, "structure_is_by_analogy": true}], "energy_above_that_mixture_meV_per_atom": -12}, "notes_on_the_results": {"notes": ["Through its 6 P, Na shares faces with 2 La, edges with 6 Na and 6 Cu, and corners with 12 La and 6 Cu. Through its 6 P, La shares faces with 2 Na, edges with 6 La and 6 Cu, and corners with 12 Na and 6 Cu. Through its 3 P, Cu shares edges with 3 Na and 3 La, and corners with 3 Na, 3 La and 6 Cu (Cu–P–Cu 120°).", "The formation energy is relative to bcc Na, double hcp La, fcc Cu and black P (measured enthalpies usually start from red P or else from white P, which lies higher).", "The relaxed crystal is itself among the listed phases, one from OQMD.", "No lower state came from starting with parallel spins.", "It has no gap, as the valence and conduction bands overlap, by at least 0.52 eV."]}, "run_times": {"relaxation_and_ground_state": ["The learned potential PET-MAD, first guess at the structure, which DFT may not use (6 atoms): 10 s on 4 vCPUs (AMD EPYC).", "r²SCAN single point, 5 runs (6 atoms): from 9 s (108 k-points, spin-polarised) to 18 s (882 k-points) on 4 vCPUs (Intel Xeon), summing to 60 s.", "r²SCAN relaxation (6 atoms, 405 k-points, 6 steps): 19 s on 4 vCPUs (Intel Xeon).", "r²SCAN single point with band energies, 2 runs (6 atoms, 450 k-points): 11 s (bands at 26 k-points) and 28 s (bands at 202 k-points) on 4 vCPUs (Intel Xeon).", "r²SCAN single point with band energies (6 atoms, 450 k-points, bands at 798 k-points): 32 s on 16 vCPUs (AMD EPYC).", "Together these used 17 vCPU-minutes."]}}